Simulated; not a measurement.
{"formula": "Mn2ZrF8", "space_group": "C2/m", "property": "band gap", "method": {"name": "HSE06, without phonons or spin–orbit coupling", "program": "dft"}, "notes": ["Whether the gap is direct is judged in the zone of the magnetic cell, which is twice as large as the crystal's primitive cell and folds its bands.", "Excitations within a partly filled d shell can absorb light far below this gap.", "The remaining notes are on the crystal's structure and ground state.", "r²SCAN+U can choose the wrong magnetic order, or give one to a crystal that really has none."], "caution": "The crystal's structure or ground state is in some doubt; see the notes after the results.", "structure": {"cell": {"a": 9.397, "b": 7.16, "c": 4.411, "beta": 101.5}, "sites": [["Mn", "4i", 0.3651, 0, 0.6869], ["Zr", "2a", 0, 0, 0], ["F", "4i", 0.1481, 0, 0.7311], ["F", "4i", 0.4059, 0, 0.2228], ["F", "8j", 0.1195, 0.2059, 0.242]], "relaxed_in": "r²SCAN+U (U = 1.7 eV on Mn)", "starting_structure": "a calculated one from the Alexandria database"}, "values": {"band_gap_eV": 5.56, "gap_type": "indirect", "least_direct_gap_eV": 5.64, "sizes_of_the_largest_moments_within_atomic_spheres_μB": {"Mn": 4.26}}, "ground_state": {"method": "r²SCAN+U", "program": "dft", "energy_above_hull_meV_per_atom": 61, "band_gap_eV": 4.35, "magnetic_order": "antiferromagnetic"}, "notes_on_the_results": {"notes": ["The remaining notes are on the crystal's structure and ground state.", "The crystal lies 61 meV per atom above another structure of this formula, one from our own calculations in space group I-42m."], "on_the_method": {"known_error": "We have no test on such salts of divalent manganese, and in our tests on ten ionic halides without moments, to which it gave 4 to 6 eV, HSE06 was 1.1 to 2.6 eV narrower than the measured band gap."}}, "run_times": {"this_property": ["HSE06 single point with band energies (22 atoms, 18 k-points, bands at 5 k-points, spin-polarised): 35 s on 16 vCPUs (AMD EPYC)."]}}